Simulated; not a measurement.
{"formula": "Cu2ZrIn0.25Al0.75", "space_group": "Fm-3m", "property": "random alloy", "of": {"alloy": "Cu2ZrIn1-xAlx", "x": 0.75}, "method": {"name": "r²SCAN on a special quasirandom cell of 64 atoms, at 0 K and without the entropy of mixing", "program": "The DFT code, and icet 4.0 for the arrangement", "known_error": "We have no test on such alloys, and in our tests on eight alloys of two metals, the mixing energy missed the measured or fitted one by 17 meV per atom on average, and by 48 in Cu–Au."}, "notes": ["Neither end member was found to have moments, and the cell was calculated without spin.", "The cell holds only 4 In atoms, so it is a rough stand-in for a random alloy.", "The distances are means over each shared site's 8 nearest atoms."], "values": {"mixing_energy_meV_per_atom": 1.7, "interaction_parameter_eV_per_shared_site": 0.036, "formation_energy_eV_per_atom": -0.362, "density_g_per_cm3": 7.27, "volume_Å3_per_atom": 15.26, "volume_above_vegards_law_percent": 0.1, "mean_nearest_neighbour_distances_Å": {"Cu–In": 2.77, "Cu–Al": 2.69}}, "structure": {"cell": {"a": 6.251}, "sites": [["Cu", "8c", 0.25, 0.25, 0.25], ["Zr", "4a", 0, 0, 0], [{"In": 0.25, "Al": 0.75}, "4b", 0.5, 0.5, 0.5]], "relaxed_in": "r²SCAN", "starting_structure": "one between the relaxed Cu2ZrIn and Cu2ZrAl, both begun in the structure of Cu2ZrIn, which is a measured one from the Crystallography Open Database"}, "ground_state": {"method": "r²SCAN", "program": "dft", "energy_above_hull_meV_per_atom": 21}, "notes_on_the_results": {"notes": ["Among measured and predicted phases the hull is of Zr6Cu16Al7 (Fm-3m), Zr2Cu2In (P4_2/mnm) and Zr2In3 (P4/m), and lies 19 meV per atom below the end members in this structure, from which the mixing energy is taken.", "The mixing energy takes the end members on the cell's own k-points, and would be 2.7 meV per atom with them on their usual meshes. In our tests on small cells of metals, the k-points left errors of up to 4 meV per atom in the mixing energy.", "The structure is the supercell's average, in Cu2ZrIn's symmetry, and the atoms lie up to 0.11 Å from its sites. A learned potential took the relaxation's first steps, and DFT finished it.", "The formation energy is relative to fcc Cu, ω-Zr (lower in r²SCAN than its usual form), fcc Al and tetragonal In."]}, "run_times": {"this_property": ["r²SCAN single point, 4 runs (4 atoms): from 3 s (5×5×5 k-mesh, spin-polarised) to 7 s (8×8×8 k-mesh, spin-polarised, light settings) on 4 vCPUs (AMD EPYC), summing to 16 s.", "r²SCAN relaxation, 2 runs (4 atoms): 8 s (8×8×8 k-mesh, 4 steps) and 11 s (15×15×15 k-mesh, 5 steps) on 4 vCPUs.", "r²SCAN single point with band energies (4 atoms, 9×9×9 k-mesh, bands at 132 k-points): 7 s on 4 vCPUs (AMD EPYC).", "The learned potential PET-MAD, first guess at the structure, which DFT may not use (4 atoms): 16 s on 4 vCPUs (AMD EPYC).", "r²SCAN single point, 6 runs (4 atoms): from 5 s (8×8×8 k-mesh, light settings) to 7 s (2,000 k-points) on 4 vCPUs (AMD EPYC), summing to 36 s.", "r²SCAN single point (64 atoms, 5×5×5 k-mesh): 4.3 min on 16 vCPUs (AMD EPYC).", "r²SCAN relaxation, 2 runs (4 atoms): 7 s (9×9×9 k-mesh, 5 steps) and 12 s (15×15×15 k-mesh, 3 steps) on 4 vCPUs (AMD EPYC).", "r²SCAN relaxation (64 atoms, 48 k-points, 4 steps): 3.5 min on 16 vCPUs (AMD EPYC).", "r²SCAN single point with band energies (4 atoms, 9×9×9 k-mesh, bands at 132 k-points): 5 s on 4 vCPUs (Intel Xeon).", "The learned potential PET-MAD, relaxations of the shaken end members, with the choice of their supercell (64 atoms): 45 s on 4 vCPUs (AMD EPYC).", "icet and the learned potential PET-MAD, search for a special quasirandom structure, and its relaxation to start DFT from (64 atoms): 27 s on 4 vCPUs (AMD EPYC).", "Together these used 2.3 vCPU-hours.", "Its runs, timed or not, include those on its pure end members."]}}